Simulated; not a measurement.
{"material": "ScRh₃ on GaN(000-1)", "family": "contacts to nitride semiconductors", "design": {"semiconductor": "GaN", "face": "(000-1)", "contact": "ScRh3"}, "name": "ScRh₃ on GaN(000-1)", "semiconductor": "GaN", "semiconductor_face": "(000-1)", "contact": "ScRh3", "contact_structure": "relaxed from COD 2310176", "contact_space_group": "Pm-3m", "spin": "none, so any magnetic order is left out", "terminating_element": null, "segregated_element": null, "method": "Periodic cells of alternating semiconductor and contact, each with two interfaces and its own orientation of the contact, which takes the strain. The learned potential PET-MAD chose each cell's endings and arrangement. Our DFT code then relaxed all but the semiconductor's middle in r²SCAN (PAW, 480 eV). A barrier joins r²SCAN's Fermi level to the bulk's HSE06 band edges through the electrostatic potential in that middle, with spin–orbit coupling in the valence edge. It is the named face's, and the interface energy is the mean of that face's and the opposite one's. The interface energy is against the bulk semiconductor and the strained contact, whose strain energy is the learned potential's, at the chemical potentials given, which are in the middle of any range that is left free, and against the pure element for any added atoms. That with no reservoir has each cell at the potentials that favour it least, of those that the two crystals allow. A relaxation has settled once its forces are under 0.12 eV/Å and the next step promises under 0.03 eV, or once they are under 0.35 eV/Å and two steps have gained under 0.03 eV.", "check_against_measurements": {"summary": "This method failed its comparison with measurements on such contacts. Against published electron barriers of 13 contacts on GaN and AlN, it was 1.16 eV off (root mean square), though studies of n-type and p-type layers differ by more than that among themselves. Within one study, the difference between two contacts was 1.00 eV off, which is worse than the 0.42 eV of predicting none. AlGaN₂, BN, most compounds and interface energies are unchecked. That comparison came before the search was made to favour stoichiometric faces, and a rerun of most of its cases was still worse than predicting none. The calculated gaps of GaN and AlN are 3.15 and 5.61 eV, against a measured 3.43 (Liu et al., MRS Proceedings) and 6.02 (Physical Review B 82, 075208, 2010). So these values are this method's, and aren't known to be a real contact's.", "properties": {}}, "notes": ["with one cell, the barrier is that of the arrangement found, and another search could give a different one", "on this polar face the barrier is rough, as the potential's slope in the semiconductor's middle is followed in a straight line to the face", "every interface is clean and at 0 K; the search lets the outer 3 to 4 Å of each crystal mix, which for a reactive metal can take up most or all of the contact, as that may be only 11 Å thick", "the search is short and can miss the lowest arrangement, and the barriers have no image lowering or band bending", "the k-mesh is shifted to leave out the zone's centre, so states at a band's very edge aren't sampled; a negative barrier means that the Fermi level lies in the band, and its size is rough", "VASP supplied the band edges' small steps from the k-mesh to the true extrema, and the spin–orbit shift", "in choosing the cells, any more or less N than a stoichiometric face has was priced at whichever end of the semiconductor's range of chemical potentials favours it least", "the search could add or remove outer atoms, so the element that meets the contact needn't be the one that usually ends this face"], "caution": "Some of these results are doubtful; see the notes after them.", "electron_barrier_eV": -0.07, "hole_barrier_eV": 3.22, "hse06_band_gap_eV": 3.15, "interface_energy_J_per_m2": 0.69, "interface_energy_with_no_reservoir_J_per_m2": 1.49, "values_are": "means over the cells", "cells_without_a_result": 0, "barrier_standard_error_eV": 0.27, "barrier_standard_error_is": "from the 0.27 eV by which such a contact's cells usually scatter", "chemical_potentials_against_the_elements_eV": {"Ga": -0.65, "N": -0.65, "Sc": -1.31, "Rh": -0.44}, "cells": [{"contact_face": "(111)", "contact_strains_percent": [0.2, 0.2], "area_angstrom2": 26.4, "formula": "Ga27N27Rh18Sc8", "electron_barrier_eV": -0.07, "hole_barrier_eV": 3.22, "interface_energy_J_per_m2": 0.69, "rough_electron_barrier_at_the_opposite_face_eV": 1.62, "k_mesh": [6, 6, 1], "largest_force_eV_per_angstrom": 0.027, "relaxation_settled": true, "thickest_mixed_layer_angstrom": 0.0, "contact_atoms": 26, "contact_atoms_over_3.6_angstrom_from_the_semiconductors": 20, "structure_from_the_learned_potential": {"lattice_angstrom": [[4.783, 2.761, 0.0], [-4.783, 2.761, 0.0], [-1.595, 0.935, 38.764]], "species": ["Sc", "Rh", "Rh", "Rh", "Rh", "Rh", "Rh", "Sc", "Ga", "Ga", "Ga", "N", "N", "N", "Ga", "Ga", "Ga", "N", "N", "N", "Ga", "Ga", "Ga", "N", "N", "N", "Ga", "Ga", "Ga", "N", "N", "N", "Ga", "Ga", "Ga", "N", "N", "N", "Ga", "Ga", "Ga", "N", "N", "N", "Ga", "Ga", "Ga", "N", "N", "N", "Ga", "Ga", "Ga", "N", "N", "N", "Ga", "Ga", "Ga", "N", "N", "N", "Sc", "Sc", "Sc", "Rh", "Rh", "Rh", "Rh", "Rh", "Rh", "Sc", "Rh", "Sc", "Rh", "Rh", "Rh", "Sc", "Rh", "Rh"], "cartesian_positions_angstrom": [[0.0, 3.68, -15.394], [-2.376, 2.307, -15.338], [0.005, 0.899, -15.339], [2.374, 2.301, -15.34], [-0.8, 2.338, -13.113], [1.558, 3.659, -13.113], [-0.762, 5.038, -13.112], [1.593, 0.92, -13.085], [-1.531, 2.729, -10.724], [1.591, 2.825, -10.724], [-0.054, 5.48, -10.724], [1.595, 0.916, -10.196], [3.19, 3.678, -10.01], [0.001, 3.678, -9.984], [1.595, 0.917, -8.147], [-1.594, 0.917, -8.073], [0.001, 3.678, -8.058], [1.597, 2.741, -7.463], [0.013, 0.007, -7.463], [-1.61, 2.763, -7.463], [-1.601, 2.763, -5.506], [0.007, 0.004, -5.506], [1.596, 2.752, -5.506], [-3.189, 3.68, -4.864], [3.188, 3.68, -4.876], [0.0, 3.68, -4.878], [-3.188, 3.682, -2.917], [3.188, 3.682, -2.917], [0.0, 3.682, -2.917], [-1.594, 2.761, -2.277], [0.0, 0.0, -2.277], [1.594, 2.761, -2.277], [-1.594, 2.761, -0.32], [0.0, 0.0, -0.32], [1.594, 2.761, -0.32], [-3.188, 3.682, 0.32], [3.188, 3.682, 0.32], [0.0, 3.682, 0.32], [-3.188, 3.682, 2.277], [3.188, 3.682, 2.277], [0.0, 3.682, 2.277], [-1.594, 2.761, 2.917], [0.0, 0.0, 2.917], [1.594, 2.761, 2.917], [-1.594, 2.764, 4.854], [0.002, 0.003, 4.854], [1.595, 2.765, 4.854], [-3.188, 3.686, 5.517], [3.19, 3.683, 5.517], [-0.002, 3.683, 5.517], [3.193, 3.683, 7.443], [1.594, 0.93, 7.443], [-0.005, 3.683, 7.443], [1.593, 2.777, 8.109], [-1.605, 2.759, 8.11], [-4.773, 2.76, 8.109], [1.593, 2.833, 10.026], [-1.648, 2.732, 10.027], [-4.722, 2.737, 10.026], [1.595, 0.994, 10.785], [-0.057, 3.653, 10.786], [-1.535, 0.892, 10.786], [3.19, 1.85, 12.277], [0.003, 1.85, 12.318], [1.598, 4.609, 14.338], [-0.807, 3.222, 14.408], [4.001, 3.218, 14.407], [1.597, 1.861, 14.41], [0.799, 3.238, 16.655], [-1.602, 1.845, 16.657], [0.808, 0.459, 16.659], [3.19, 1.851, 16.689], [-2.391, 3.227, 18.912], [0.0, 1.853, 18.908], [0.004, 4.612, 18.913], [2.391, 3.23, 18.913], [3.996, 3.227, 21.159], [-3.189, 1.853, 21.166], [1.592, 1.86, 21.16], [-0.803, 3.221, 21.161]]}, "structure_relaxed_in_r2scan": {"lattice_angstrom": [[4.783, 2.761, 0.0], [-4.783, 2.761, 0.0], [-1.591, 0.949, 38.769]], "species": ["Sc", "Rh", "Rh", "Rh", "Rh", "Rh", "Rh", "Sc", "Ga", "Ga", "Ga", "N", "N", "N", "Ga", "Ga", "Ga", "N", "N", "N", "Ga", "Ga", "Ga", "N", "N", "N", "Ga", "Ga", "Ga", "N", "N", "N", "Ga", "Ga", "Ga", "N", "N", "N", "Ga", "Ga", "Ga", "N", "N", "N", "Ga", "Ga", "Ga", "N", "N", "N", "Ga", "Ga", "Ga", "N", "N", "N", "Ga", "Ga", "Ga", "N", "N", "N", "Sc", "Sc", "Sc", "Rh", "Rh", "Rh", "Rh", "Rh", "Rh", "Sc", "Rh", "Sc", "Rh", "Rh", "Rh", "Sc", "Rh", "Rh"], "cartesian_positions_angstrom": [[0.013, 3.665, -15.357], [-2.381, 2.302, -15.346], [0.015, 0.896, -15.344], [2.391, 2.276, -15.344], [-0.817, 2.309, -13.121], [1.587, 3.637, -13.119], [-0.753, 5.048, -13.113], [1.596, 0.911, -13.094], [-1.519, 2.741, -10.747], [1.577, 2.836, -10.741], [-0.057, 5.472, -10.741], [1.595, 0.921, -10.184], [3.188, 3.684, -10.016], [0.0, 3.682, -9.964], [1.594, 0.921, -8.164], [-1.595, 0.922, -8.088], [-0.001, 3.682, -8.059], [1.599, 2.743, -7.455], [0.013, 0.015, -7.455], [-1.614, 2.767, -7.454], [-1.604, 2.764, -5.51], [0.006, 0.008, -5.51], [1.596, 2.753, -5.51], [-3.189, 3.682, -4.853], [3.188, 3.682, -4.864], [-0.0, 3.682, -4.869], [-3.188, 3.682, -2.917], [3.188, 3.682, -2.917], [0.0, 3.682, -2.917], [-1.594, 2.761, -2.277], [0.0, 0.0, -2.277], [1.594, 2.761, -2.277], [-1.594, 2.761, -0.32], [0.0, 0.0, -0.32], [1.594, 2.761, -0.32], [-3.188, 3.682, 0.32], [3.188, 3.682, 0.32], [0.0, 3.682, 0.32], [-3.188, 3.682, 2.277], [3.188, 3.682, 2.277], [0.0, 3.682, 2.277], [-1.594, 2.761, 2.917], [0.0, 0.0, 2.917], [1.594, 2.761, 2.917], [-1.595, 2.761, 4.862], [0.0, -0.0, 4.862], [1.594, 2.762, 4.862], [-3.189, 3.684, 5.512], [3.19, 3.681, 5.512], [-0.002, 3.681, 5.512], [3.192, 3.68, 7.456], [1.593, 0.927, 7.456], [-0.006, 3.679, 7.456], [1.594, 2.774, 8.102], [-1.606, 2.756, 8.102], [-4.774, 2.755, 8.102], [1.594, 2.822, 10.045], [-1.648, 2.733, 10.045], [-4.733, 2.731, 10.045], [1.59, 0.992, 10.769], [-0.061, 3.645, 10.769], [-1.533, 0.888, 10.768], [3.186, 1.841, 12.368], [-0.004, 1.843, 12.352], [1.602, 4.606, 14.404], [-0.804, 3.209, 14.43], [4.009, 3.222, 14.431], [1.578, 1.863, 14.433], [0.805, 3.254, 16.698], [-1.602, 1.842, 16.698], [0.816, 0.447, 16.697], [3.189, 1.847, 16.699], [-2.372, 3.236, 18.931], [0.011, 1.847, 18.919], [-0.006, 4.609, 18.93], [2.408, 3.217, 18.927], [4.001, 3.222, 21.178], [-3.178, 1.847, 21.166], [1.607, 1.855, 21.179], [-0.794, 3.226, 21.183]]}}], "notes_on_the_results": {"notes": ["at electron barriers under 0.29 eV the Fermi level is inside r²SCAN's own conduction band, whose electrons may hold the barrier up", "the search could add or remove atoms at the chemical potentials given, as if from a reservoir, and the interface energy includes what that gained; had the two crystals been their only source, with pure elements left over, the same cells would give 1.49 J/m², or less if those elements reacted in turn"]}, "run_times": ["structure search with the learned potential PET-MAD, 2 runs (80 to 129 atoms): 464 to 510 s each on 16 vCPUs (AMD EPYC, Intel Xeon).", "r²SCAN relaxation in our DFT code (80 atoms): 201 s on 16 vCPUs (AMD EPYC).", "r²SCAN single point in our DFT code (80 atoms): 187 s on 16 vCPUs (AMD EPYC)."]}